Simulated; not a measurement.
{"formula": "RuRhPd", "space_group": "P4/nmm", "property": "optical response and colour of a metal", "method": {"name": "r²SCAN", "program": "dft", "known_error": "In our tests on 21 metals, its reflectance near 633 nm missed the measured one by 4 percentage points in the median, but by 19 to 28 in copper, TiN and AuAl₂, and in an earlier test by 38 in VN."}, "notes": ["The spectrum is that of independent particles, without local fields or spin–orbit coupling. The free electrons' damping isn't calculated, but taken as 0.1 eV. The transitions between bands are smeared by 0.1 eV, and their lifetimes, which would smooth peaks and dips, are left out.", "A reflectance is a flat surface's at normal incidence, and the colour is that of its mirror reflection in daylight. They and ε are means over polarisations. The film is free-standing and has that mean ε, and the sunlight is AM1.5G. The sphere is far smaller than the wavelength, and a value for a range is a mean over photon energy.", "The lowest plasmon is taken as the first energy at which ε₁ rises through zero with an ε₂ under 2, or under 5 if that zero is sharp. The strongest peak of energy loss can lie far higher. Over 8 eV ε₁ often grazes zero, so the plasmon can be many eV wide, and another zero could have counted. Its energy hasn't been tested against measurement."], "values": {"unscreened_plasma_energy_of_free_electrons_eV": 6.75, "least_unscreened_plasma_energy_over_polarisations_eV": 4.68, "polarisation_of_plasmon_and_onset": "across c", "lowest_plasmon_eV": 9.31, "interband_onset_eV": null, "reflectance_percent": {"450 nm": 74, "550 nm": 78, "633 nm": 81, "650 nm": 81}, "permittivity_at_633_nm": {"ε1": -32, "ε2": 29}, "interband_ε2": {"0.5 eV": 257, "0.75 eV": 145, "1 eV": 90, "1.25 eV": 62, "1.5 eV": 47, "2 eV": 28, "3 eV": 17, "5 eV": 4.0}, "plasmonic_quality_−ε1/ε2_at_633_nm": 1.1, "colour_CIELAB": {"L*": 91, "a*": 0, "b*": 3, "C*": 3}, "sunlight_absorbed_by_an_opaque_piece_percent": 18, "daylight_through_a_10_nm_film_percent": 11, "width_of_hyperbolic_range_eV": 0.0, "absorption_of_a_small_sphere_in_water_um2_per_um3": {"400 to 700 nm": 7.1, "700 to 1350 nm": 1.5}, "mean_interband_ε2_from_800_to_2500_nm": 107}, "structure": {"origin_choice": 2, "cell": {"a": 2.692, "c": 11.626}, "sites": [["Ru", "2c", 0.25, 0.25, 0.081], ["Rh", "2c", 0.25, 0.25, 0.7607], ["Pd", "2c", 0.25, 0.25, 0.4111]], "relaxed_in": "r²SCAN", "starting_structure": "a calculated one from the Alexandria database"}, "ground_state": {"method": "r²SCAN", "program": "dft", "energy_above_hull_meV_per_atom": 43, "magnetic_order": "none"}, "notes_on_the_results": {"notes": ["The free electrons' plasma energy is 6.75 eV (7.6 across c and 4.7 along c). The plasmon is given for light polarised across c, where the crystal conducts best. With the transitions between bands, the lowest plasmon lies at 9.31 eV, where that polarisation's ε₁ rises through zero and ε₂, with the free electrons' part, is 1.4.", "For light polarised across c, the ε₂ of the transitions between bands is already over 1 at 0.3 eV, the lowest energy that is looked at, so no onset is given. A clear window, in which it stays under 1 just above the plasmon, is looked for only where the plasmon lies under 5 eV.", "At 633 nm, depending on the polarisation, it reflects 81% across c and 79% along c, a contrast of 2 points.", "The absorption of a small sphere of it in water has no strong, clear peak between 0.5 and 5 eV, but rises to 85 μm² per μm³ by 5 eV. The sphere's plasmon needs ε₁ near −3.5 and a small ε₂."]}, "run_times": {"this_property": ["r²SCAN single point with independent-particle optics (6 atoms, 676 k-points, 338-point k-mesh for the optics, 112 bands, k·p interpolation between the k-points): 92 s on 4 vCPUs (AMD EPYC)."]}}